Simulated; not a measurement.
{"formula": "RuIrSi2", "space_group": "Cm", "property": "Mössbauer parameters", "of": {"nucleus": "99Ru"}, "method": {"name": "r²SCAN", "program": "dft", "known_error": "In our tests its isomer shifts missed 11 measured ones by 0.06 mm/s on average, of a range of 1.9."}, "notes": ["The parameters are for atoms at rest. Velocities are for the γ ray of 89.4 keV. The coupling is eQVzz, for the excited level's tabulated quadrupole moment Q of +231 mb (Stone, IAEA, INDC(NDS)-0833, 2021).", "The isomer shift is against Ru metal, from the density at the nucleus by a straight line that is fitted to the measured shifts of 11 sites. Four of those are complex ions, which we calculated in salts of our own choice. We haven't compared this nucleus's calculated couplings with measured ones.", "Spin–orbit coupling is left out, which can move the gradients at and beside Ir. In our tests it moved some heavy elements' by next to nothing, and Bi's in Bi₂Se₃ by over half."], "structure": {"cell": {"a": 8.669, "b": 2.887, "c": 4.264, "beta": 104.18}, "sites": [["Ru", "2a", 0, 0, 0], ["Ir", "2a", 0.2282, 0, 0.5963], ["Si", "2a", 0.4869, 0, 0.4719], ["Si", "2a", 0.7368, 0, 0.109]], "relaxed_in": "r²SCAN", "starting_structure": "a calculated one from the Alexandria database"}, "values": {"sites": {"Ru": {"isomer_shift_mm_per_s": -0.47, "quadrupole_coupling_mm_per_s": -0.5, "Vzz_1e21_V_per_m2": -6.49, "asymmetry": 0.19, "Vzz_axis": "at 19° to its shortest bond (to Si)"}}}, "ground_state": {"method": "r²SCAN", "program": "dft", "energy_above_hull_meV_per_atom": 100, "magnetic_order": "none"}, "notes_on_the_results": {"notes": ["By Löwdin's projections, Ru's d orbitals hold 7.56 electrons, and dxy + dx²−y² − (dxz + dyz)/2 − dz² is −0.07, with z along the axis of Vzz. These counts move charge from anions to cations, so they compare only between sites with like neighbours, and to about 0.03 electron. A positive imbalance makes Vzz more positive, but uneven p orbitals, which aren't counted, often outweigh it."]}, "run_times": {"this_property": ["r²SCAN single point with electric field gradients, 2 runs (4 atoms): 40 s (8,192 k-points) and 84 s (21,296 k-points) on 16 vCPUs (Intel Xeon).", "r²SCAN single point (4 atoms, 4,680 k-points): 22 s on 16 vCPUs (Intel Xeon).", "Together these used 39 vCPU-minutes."]}}